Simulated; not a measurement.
{"formula": "HoAu2Si2", "space_group": "I4/mmm", "property": "plasma frequency and Fermi velocity", "method": {"name": "r²SCAN", "program": "Our DFT code and BoltzTraP2 26.3.1", "known_error": "In our tests on 28 metals, its plasma frequencies missed the measured ones by 13% in the median and were mostly too high, most of all in the magnets Fe and FeSn, at 1.7 and 2.6 times the measured."}, "notes": ["BoltzTraP2 interpolated the bands from 210 irreducible k-points. The sums over the Fermi surface are at 300 K, without spin–orbit coupling. The plasma frequency is Drude's, unscreened. All electrons are taken to have one mean free path λ, which isn't calculated. Correlations that make electrons heavier are left out.", "The remaining notes are on the crystal's structure and ground state.", "Ho is calculated as trivalent, with its 4f electrons held in the core, so their moment and levels are left out. Its PAW file is pslibrary's, regenerated with an added f projector that was set by agreement with VASP.", "The ground state's values with spin–orbit coupling are our DFT code's without it, plus the changes that VASP finds in r²SCAN, since our DFT code can't add it with our PAW files that hold 4f electrons in the core."], "values": {"plasma_frequency_eV": 4.98, "rms_fermi_velocity_1e5_m_per_s": 8.39, "resistivity_times_mean_free_path_1e-16_ohm_m2": 17.6, "lowest_plasma_frequency_eV": 4.78, "highest_plasma_frequency_eV": 5.08, "resistivity_times_mean_free_path_along_best_axis_1e-16_ohm_m2": 16.4, "resistivity_times_mean_free_path_along_worst_axis_1e-16_ohm_m2": 18.3}, "structure": {"cell": {"a": 4.233, "c": 10.156}, "sites": [["Ho", "2a", 0, 0, 0], ["Au", "4d", 0, 0.5, 0.25], ["Si", "4e", 0, 0, 0.3878]], "relaxed_in": "r²SCAN", "starting_structure": "a calculated one from the Materials Project"}, "ground_state": {"method": "r²SCAN", "program": "our DFT code", "energy_above_hull_meV_per_atom": 14, "magnetic_order_without_4f_moments": "none"}, "notes_on_the_results": {"notes": ["The plasma frequency is 5.08 eV in the ab plane and 4.78 along c, with a root mean square of 4.98. On their own k-mesh, these sums have 0.25 states per eV and atom at the Fermi level.", "The resistivity times λ is 18.3 × 10⁻¹⁶ Ω m² in the ab plane and 16.4 along c, with a harmonic mean of 17.6."]}, "run_times": {"this_property": ["Our DFT code, r²SCAN single point with band energies, 3 runs (5 atoms, 512 k-points): from 8 s (bands at 89 k-points) to 18 s (bands at 320 k-points) on 4 vCPUs, summing to 44 s.", "BoltzTraP2, band interpolation and Boltzmann transport, 2 runs (5 atoms, 3 bands): 6 s (89 irreducible k-points) and 8 s (210 irreducible k-points) on 4 vCPUs (AMD EPYC).", "Together these used 3.9 vCPU-minutes."]}}